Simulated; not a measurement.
{"formula": "LaBS3", "space_group": "Pna2_1", "property": "relaxed structure and formation energy", "method": {"name": "r²SCAN", "program": "dft", "known_error": "On compounds other than oxides and halides in our tests, it missed measured formation enthalpies by 0.06 eV per atom and volumes by 1.6% on average. Its competing phases and elements may have used any of our builds. Put on one zero, their energies agreed within 0.13 meV per atom in nine of ten, but about one magnetic run in fifty ended in another state."}, "notes": ["A learned potential took the relaxation's first steps, and DFT finished it. No distortion of lower symmetry was looked for, except any that an order of spins or orbitals brings, so the crystal may be unstable against one.", "The hull is built from a list of measured and predicted phases of these elements, in the same method. Most of those were relaxed by a learned potential and then loosely by DFT, which in a few left the potential's cell as it was.", "A label such as S1 counts that element's sites, in the structure's order.", "Our list of phases has no other structure of this formula, so none was compared.", "The gap in r²SCAN is typically 20 to 30% too narrow, by our tests."], "values": {"formation_energy_eV_per_atom": -1.556, "energy_above_hull_meV_per_atom": 0, "cohesive_energy_eV_per_atom": 5.35, "band_gap_eV": 2.78, "gap_is_direct": false, "least_direct_gap_eV": 2.8, "density_g_per_cm3": 3.84, "volume_Å3_per_atom": 21.29, "magnetic_order": "none", "dimensions_of_bonding": 3, "is_polar": true, "nearest_neighbours_Å": {"B–S": 1.8, "La–S": 2.92}, "neighbours": {"La": "9 S at 2.92 to 3.23 Å", "B": "3 S (1 at 1.80 and 2 at 1.82 Å)", "S1": "1 B at 1.80 Å and 3 La (1 at 3.05, 1 at 3.21 and 1 at 3.23 Å)", "S2": "1 B at 1.82 Å and 3 La (2 at 2.97 and 1 at 3.04 Å)", "S3": "1 B at 1.82 Å and 3 La (1 at 2.92, 1 at 3.04 and 1 at 3.11 Å)"}, "shortest_distances_of_other_pairs_Å": {"La–B": 3.3}, "lowest_mixture_of_other_formulas": [{"formula": "B2S3", "space_group": "Cm", "share_of_atoms": 0.5, "formation_energy_eV_per_atom": -0.5, "structure_is_from": "our own calculations"}, {"formula": "La2S3", "space_group": "Pnma", "share_of_atoms": 0.5, "formation_energy_eV_per_atom": -2.517, "structure_is_from": "the Materials Project"}], "energy_above_that_mixture_meV_per_atom": -48}, "measured": ["Measured: band gap 3.18 eV.", "Measured: band gap 2.9 eV (powder, diffuse reflectance)."], "structure": {"cell": {"a": 7.805, "b": 6.04, "c": 9.033}, "sites": [["La", "4a", 0.1138, 0.0738, 0], ["B", "4a", 0.1479, 0.5939, 0.1719], ["S", "4a", 0.0052, 0.5896, 0.0149], ["S", "4a", 0.1719, 0.8347, 0.2917], ["S", "4a", 0.2034, 0.8659, 0.7037]], "relaxed_in": "r²SCAN", "before_relaxation": {"source": "a guess, made by putting other elements into another crystal's structure, and relaxing or resizing it with learned potentials", "space_group": "Pna2_1", "cell": {"a": 7.743, "b": 6.077, "c": 9.049}, "sites": [["La", "4a", 0.1132, 0.0729, 0], ["B", "4a", 0.1479, 0.5922, 0.1732], ["S", "4a", 0.0065, 0.5907, 0.0148], ["S", "4a", 0.1728, 0.8331, 0.292], ["S", "4a", 0.2045, 0.8629, 0.7061]]}}, "notes_on_the_results": {"notes": ["Through its 9 S, La shares faces with 2 La, edges with 2 La and 3 B, and corners with 8 La and 3 B. Through its 3 S, B shares edges with 3 La, and corners with 3 La.", "The formation energy is relative to double hcp La, α-rhombohedral B and orthorhombic S₈.", "The relaxed crystal is itself among the listed phases, one built by analogy with a form of PrBS₃.", "No moments survive from a start with parallel spins.", "The band gap is indirect, from Γ to a point near k = (0.33, 0.2, 0). The least direct gap lies at the zone-boundary point k = (0, 0.5, 0.5). Here k is in the reciprocal axes of the conventional cell."]}, "run_times": {"relaxation_and_ground_state": ["The learned potential PET-MAD, first guess at the structure, which DFT may not use (20 atoms): 11 s on 4 vCPUs (AMD EPYC).", "r²SCAN single point, 2 runs (20 atoms): 31 s (96 k-points) and 32 s (24 k-points, spin-polarised) on 4 vCPUs (AMD EPYC).", "r²SCAN relaxation (20 atoms, 24 k-points, 6 steps): 15 s on 16 vCPUs (AMD EPYC).", "r²SCAN single point with band energies, 2 runs (20 atoms, 24 k-points): 18 s (bands at 58 k-points) and 18 s (bands at 34 k-points) on 16 vCPUs (AMD EPYC).", "Together these used 19 vCPU-minutes."]}}